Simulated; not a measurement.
{"formula": "Ga3AlAs4", "space_group": "P-43m", "property": "a dopant's or impurity's charge states, levels and formation energy", "of": {"defect": "Sr on Al's site"}, "series": ["Guests on Al's site in Ga3AlAs4 (P-43m)", "Sr on Al's site in different crystals"], "results": {"r²SCAN": {"method": {"name": "r²SCAN supercell at one k-point, searched from several starting structures in PBEsol, corrected for its size, and set against HSE06's band edges, with the energies of the states that are stable or nearly so from a larger supercell of 96 atoms at four k-points", "program": "VASP 6.6.1 for the supercells and the alignment of the band edges, and our DFT code for the host's permittivities, gap in HSE06 and competing phases, with our own scripts for the search, the relaxations and the size correction", "known_error": "As it's run here, 23 levels of single acceptors were 0.20 eV from measured ones on average, or 48% of their mean depth, and mostly too deep. It gave no value for 1 more, which may be the harder ones. The tests of the method as it's run here weren't blind: the calculation, and our rules for which values count, were refined after results on those cases had been seen, though nothing was fitted to them. With earlier builds and no larger supercell, a blind test missed our pass mark on 15 acceptors, whose depths were 0.20 eV from measured ones on average (75% of the mean depth), and mostly too large. Formation energies were checked only for 8 interstitial 3d metals in Si, and were 0.43 eV (16%) from measured ones on average, and mostly too low.", "formation_energies": "They are VASP's, all raised by 0.01 eV, which is our DFT code's difference from it on single points at a charge of −1, each with its own elements. That is because VASP's PAW files here are lighter."}, "values": {"host_band_gap_in_HSE06_eV": 1.67, "stable_charges": [0, -1], "further_charges_may_be_stable": true, "transition_levels": [{"charges": "0/-1", "above_valence_band_eV": 0.57, "below_conduction_band_eV": 1.1}], "formation_energy_with_fermi_level_at_valence_band_top_eV": {"0": 3.16, "-1": 3.73}, "formation_energy_with_fermi_level_in_mid_gap_eV": 2.89, "growth_for_these_energies": {"favours_the_defect": "most", "chemical_potentials_from_elements_at_0_K_eV": {"Sr": -2.57, "Al": -1.14}, "in_equilibrium_with": ["solid AlAs from the Materials Project", "solid SrAs₃ from the Materials Project", "solid Sr₃Al₂As₄ from the Materials Project"]}, "unpaired_electrons": {"0": 1, "-1": 0}}, "bader_charges": {"method": "Bader's partition of r²SCAN's density in our DFT code, on VASP's structures and spins, in units of e. They are usually much smaller than formal charges.", "by_the_cell's_charge": {"+1": {"guest": 1.39, "atom_that_it_replaces": 2.1, "nearest_neighbours": [{"element": "As", "count": 4, "mean_charge": -0.82, "in_the_perfect_crystal": -1.1}]}, "0": {"guest": 1.4, "atom_that_it_replaces": 2.1, "nearest_neighbours": [{"element": "As", "count": 4, "mean_charge": -0.9, "in_the_perfect_crystal": -1.1}]}, "−1": {"guest": 1.38, "atom_that_it_replaces": 2.1, "nearest_neighbours": [{"element": "As", "count": 4, "mean_charge": -1.02, "in_the_perfect_crystal": -1.1}]}}}, "second_code": {"method": "Our DFT code repeated the stable states in r²SCAN as single points on VASP's structures and spins, with its own PAW files and its own energies of the elements. It then searched each for a lower electronic state, with the spin free and the atoms held. The structures, the band edges, any change in a larger supercell and any hydrogen-like estimate are taken from the first calculation, so those aren't checked.", "levels_above_valence_band": {"(0/−1)": {"VASP_eV": 0.57, "dft_eV": 0.57, "difference_as_percent_of_the_gap": 0.0}}, "formation_energy_from_the_elements_in_mid_gap": {"VASP_eV": 1.46, "dft_eV": 1.47, "difference_as_percent": 0.5}, "search_by_charge": {"+1": "It found no state more than 0.05 eV lower.", "0": "It found no state more than 0.05 eV lower.", "−1": "It found no state more than 0.05 eV lower."}}, "g0w0": {"method": "Our DFT code ran G₀W₀ from r²SCAN, without spin–orbit coupling, on the host's own cell, with a k-mesh of 3×3×3, and on the defect's closed shells, with the supercell's 48 sites and one k-point. A closed shell's quasiparticle gives the level with the atoms held, and our own code corrects that for the cell's size, taking its charge as a point. VASP's energy of the relaxation that follows is added where an electron leaves, and subtracted where one arrives. A level that takes several electrons at once is the mean of its steps. These levels weren't converged in the cell's size or checked against measurements, and a d or f level can depend strongly on the functional from which G₀W₀ starts.", "host's_gap_eV": 1.77, "levels": {"(0/−1)": {"r²SCAN's_level_as_percent_of_HSE06's_gap": 34, "G₀W₀'s_level_above_its_valence_band_eV": 0.56, "as_percent_of_its_gap": 32, "steps": [{"from_charge": -1, "to_charge": 0, "G₀W₀'s_level_with_the_atoms_held_eV": 0.19, "r²SCAN's_relaxation_energy_eV": 0.29, "change_in_a_larger_supercell_eV": 0.09}]}}}}, "HSE06": {"method": {"name": "HSE06 supercell at one k-point, with the atoms relaxed from where r²SCAN left them after a search in PBEsol, and corrected for its size, with r²SCAN's changes of energy in a larger supercell of 96 atoms at four k-points", "program": "Our DFT code, after the semilocal runs in VASP 6.6.1, with our own scripts for the search, the relaxations and the size correction", "known_error": "As it's run here, 22 levels of single acceptors were 0.12 eV from measured ones on average, or 29% of their mean depth. It gave no value for 2 more, which may be the harder ones. The tests of the method as it's run here weren't blind: the calculation, and our rules for which values count, were refined after results on those cases had been seen, though nothing was fitted to them."}, "values": {"host_band_gap_eV": 1.67, "stable_charges": [1, 0, -1], "transition_levels": [{"charges": "+1/0", "above_valence_band_eV": 0.04, "below_conduction_band_eV": 1.63}, {"charges": "0/-1", "above_valence_band_eV": 0.53, "below_conduction_band_eV": 1.14}], "capture_of_a_carrier": {"check_of_the_relaxation_energy": {"method": "r²SCAN in VASP, on its own structures, corrected for each cell's size", "in_the_first_supercell_at_one_k_point_eV": 0.14, "in_96_atoms_with_four_k_points_eV": 0.08, "note": "If the defect's level is nearly degenerate, those four can hide a real Jahn–Teller distortion, and that cell's value may itself be too low."}, "doubt": "In r²SCAN a larger supercell with four k-points makes the relaxation energy 43% lower. If the defect's level is nearly degenerate, those four can hide a real Jahn–Teller distortion, and that cell's value may itself be too low. Neither cell's value is known to be right. This capture's own is the first cell's, so it and the distance, Huang–Rhys factor, barrier and emission that go with it can't be trusted. The zero-phonon line doesn't depend on it.", "charge_before": 0, "captures": "electron", "zero_phonon_line_eV": 1.14, "relaxation_energy_eV": 0.12, "mean_phonon_energy_meV": 22, "huang_rhys_factor": null, "classical_barrier_to_nonradiative_capture_eV": null, "emission_peak_if_radiative_eV": null, "emission_width_at_300_K_eV": null}}, "second_code": {"method": "For a random sample, VASP repeated this study in HSE06 with its own PAW files, from the same structures of r²SCAN's, which it relaxed. It shares the host's gap, the step from the supercell's k-point to the valence-band top, the permittivity and r²SCAN's changes in a larger supercell. It tried only the spins that r²SCAN had, and made no search for a lower state.", "levels_above_valence_band": {"(0/−1)": {"dft_eV": 0.53, "VASP_eV": 0.53, "difference_as_percent_of_the_gap": 0.0}}, "differences": "The charges that come out stable in the supercell, before any doubt of them, are +1, 0, −1 in our DFT code, but 0, −1 in VASP.", "formation_energy_from_the_elements_in_mid_gap": {"dft_eV": 1.66, "VASP_eV": 1.64, "difference_as_percent": -1.1}}}, "DD-RSH-CAM": {"method": {"name": "DD-RSH-CAM supercell at one k-point, with the atoms relaxed from where r²SCAN left them after a search in PBEsol, and corrected for its size, with r²SCAN's changes of energy in a larger supercell of 96 atoms at four k-points", "program": "Our DFT code, after the semilocal runs in VASP 6.6.1, with our own scripts for the search, the relaxations and the size correction", "known_error": "As it's run here, 20 levels of single acceptors were 0.53 eV from measured ones on average, or 122% of their mean depth, and mostly too deep. We count that as a miss. It gave no value for 4 more, which may be the harder ones. The tests of the method as it's run here weren't blind: the calculation, and our rules for which values count, were refined after results on those cases had been seen, though nothing was fitted to them."}, "values": {"host_band_gap_eV": 1.89, "stable_charges": [1, 0, -1], "transition_levels": [{"charges": "+1/0", "above_valence_band_eV": 0.11, "below_conduction_band_eV": 1.78}, {"charges": "0/-1", "above_valence_band_eV": 0.61, "below_conduction_band_eV": 1.29}], "capture_of_a_carrier": {"check_of_the_relaxation_energy": {"method": "r²SCAN in VASP, on its own structures, corrected for each cell's size", "in_the_first_supercell_at_one_k_point_eV": 0.14, "in_96_atoms_with_four_k_points_eV": 0.08, "note": "If the defect's level is nearly degenerate, those four can hide a real Jahn–Teller distortion, and that cell's value may itself be too low."}, "doubt": "In r²SCAN a larger supercell with four k-points makes the relaxation energy 43% lower. If the defect's level is nearly degenerate, those four can hide a real Jahn–Teller distortion, and that cell's value may itself be too low. Neither cell's value is known to be right. This capture's own is the first cell's, so it and the distance, Huang–Rhys factor, barrier and emission that go with it can't be trusted. The zero-phonon line doesn't depend on it.", "charge_before": 0, "captures": "electron", "zero_phonon_line_eV": 1.29, "relaxation_energy_eV": 0.1, "mean_phonon_energy_meV": 24, "huang_rhys_factor": null, "classical_barrier_to_nonradiative_capture_eV": null, "emission_peak_if_radiative_eV": null, "emission_width_at_300_K_eV": null}}, "second_code": {"method": "For a random sample, VASP repeated this study in DD-RSH-CAM with its own PAW files, from the same structures of r²SCAN's, which it relaxed. It shares the host's gap, the step from the supercell's k-point to the valence-band top, the permittivity and r²SCAN's changes in a larger supercell. It tried only the spins that r²SCAN had, and made no search for a lower state."}}}, "formation_energy_from_the_elements_in_mid_gap": {"about": "The guest comes from its element at 0 K, and any atom that it replaces returns to its own, so no compound limits their chemical potentials. The Fermi level is in the middle of HSE06's gap, and each method has its own lowest charge there. The elements have r²SCAN's structures and magnetic orders in each method, but for weak moments and moves worth under 0.05 eV, and any change that r²SCAN found in a larger supercell is added in each. Unless it's noted otherwise, the r²SCAN and rev-vdW-DF2 values are VASP's, shifted by our DFT code's difference from it on single points in r²SCAN. The HSE06 value comes from the same code and supercells as its levels, with no dispersion forces. The rev-vdW-DF2 value comes from single points in VASP on r²SCAN's structures and spins, at each charge within 0.5 eV of the lowest in r²SCAN. HSE06's and rev-vdW-DF2's formation energies haven't been checked against measurements.", "r²SCAN": {"program": "VASP, shifted towards our DFT code", "charge": -1, "energy_eV": 1.47}, "HSE06": {"program": "our DFT code", "charge": -1, "energy_eV": 1.66, "by_charge_with_fermi_level_at_valence_band_top_eV": {"+1": 1.93, "0": 1.97, "−1": 2.5}}, "rev-vdW-DF2": {"program": "VASP, shifted towards our DFT code", "charge": -1, "energy_eV": 1.62}, "agreement": {"on_the_sign": "they agree", "spread_eV": 0.19, "spread_as_percent_of_the_mean_size": 12}}, "explaining_quantities": {"about": "These are for the first supercell, and the charges that came out stable, except those whose energy is only an estimate. Each functional relaxes from the last one's structure, and stops once it's predicted to gain under 8 meV more (16 in r²SCAN, after its first step), so distances may be a few hundredths of an Å off its own minimum, or still the last one's. One k-point can split bonds that should be equal, by as much as 6% for a soft centre in a narrow gap, and so a splitting of that size doesn't show a real distortion. A guest's move off its site may be false too. Orbitals are Kohn–Sham ones at the supercell's one k-point, which misses the band edges, and count from that functional's own valence-band top with no correction for the cell's charge, so they aren't transition levels. The nearest atoms needn't all be bonded.", "host_band_edges_on_r²SCAN's_structure_with_the_mean_potentials_aligned": {"r²SCAN": {"valence_band_top_eV": 0.0, "conduction_band_bottom_eV": 1.28}, "HSE06": {"valence_band_top_eV": -0.18, "conduction_band_bottom_eV": 1.49}}, "host_static_permittivity_in_r²SCAN_principal_values": [12.6, 12.6, 12.6], "r²SCAN": {"moments_and_shares": "within VASP's atomic spheres", "nearest_atoms_of_the_replaced_atom_Å": {"As": [2.45, 2.45, 2.45, 2.45]}, "by_charge": {"+1": {"is_settled": false, "nearest_atoms_Å": {"As": [2.81, 2.81, 3.03, 3.04]}, "guest_off_its_site_Å": 0.91, "largest_move_of_a_host_atom_Å": 0.81, "the_cell's_moment_μB": 0, "highest_filled_orbital": {"eV": -0.4, "percent_on_the_guest": 6}, "lowest_empty_orbital": {"eV": -0.02, "percent_on_the_guest": 6}}, "0": {"nearest_atoms_Å": {"As": [2.81, 2.83, 2.94, 2.97]}, "guest_off_its_site_Å": 0.72, "largest_move_of_a_host_atom_Å": 0.94, "the_cell's_moment_μB": 1, "moment_on_the_guest_μB": 0.05, "highest_filled_orbital": {"eV": -0.17, "percent_on_the_guest": 7}, "lowest_empty_orbital": {"eV": 0.3, "percent_on_the_guest": 8}}, "-1": {"no_atom_moved_in_this_functional": true, "nearest_atoms_Å": {"As": [2.82, 2.83, 2.84, 2.84]}, "guest_off_its_site_Å": 0.11, "largest_move_of_a_host_atom_Å": 0.45, "the_cell's_moment_μB": 0, "highest_filled_orbital": {"eV": -0.01, "percent_on_the_guest": 10}, "lowest_empty_orbital": {"eV": 1.94, "percent_on_the_guest": 1}}}}, "HSE06": {"moments_and_shares": "Hirshfeld's and Voronoi's, in our DFT code", "nearest_atoms_of_the_replaced_atom_Å": {"As": [2.45, 2.45, 2.45, 2.45]}, "by_charge": {"+1": {"nearest_atoms_Å": {"As": [2.87, 2.87, 2.94, 2.95]}, "guest_off_its_site_Å": 0.72, "largest_move_of_a_host_atom_Å": 0.76, "the_cell's_moment_μB": 0, "highest_filled_orbital": {"eV": -0.52, "percent_on_the_guest": 4}, "lowest_empty_orbital": {"eV": 0.53, "percent_on_the_guest": 8}}, "0": {"nearest_atoms_Å": {"As": [2.82, 2.84, 2.9, 2.92]}, "guest_off_its_site_Å": 0.64, "largest_move_of_a_host_atom_Å": 0.94, "the_cell's_moment_μB": 1, "moment_on_the_guest_μB": 0.08, "highest_filled_orbital": {"eV": -0.25, "percent_on_the_guest": 6}, "lowest_empty_orbital": {"eV": 0.6, "percent_on_the_guest": 7}}, "-1": {"nearest_atoms_Å": {"As": [2.83, 2.83, 2.84, 2.86]}, "guest_off_its_site_Å": 0.12, "largest_move_of_a_host_atom_Å": 0.46, "the_cell's_moment_μB": 0, "highest_filled_orbital": {"eV": -0.09, "percent_on_the_guest": 7}, "lowest_empty_orbital": {"eV": 2.29, "percent_on_the_guest": 1}}}}, "DD-RSH-CAM": {"moments_and_shares": "Hirshfeld's and Voronoi's, in our DFT code", "nearest_atoms_of_the_replaced_atom_Å": {"As": [2.45, 2.45, 2.45, 2.45]}, "by_charge": {"+1": {"nearest_atoms_Å": {"As": [2.84, 2.85, 2.96, 2.98]}, "guest_off_its_site_Å": 0.82, "largest_move_of_a_host_atom_Å": 0.77, "the_cell's_moment_μB": 0, "highest_filled_orbital": {"eV": -0.51, "percent_on_the_guest": 4}, "lowest_empty_orbital": {"eV": 0.6, "percent_on_the_guest": 7}}, "0": {"nearest_atoms_Å": {"As": [2.81, 2.84, 2.9, 2.93]}, "guest_off_its_site_Å": 0.68, "largest_move_of_a_host_atom_Å": 0.96, "the_cell's_moment_μB": 1, "moment_on_the_guest_μB": 0.07, "highest_filled_orbital": {"eV": -0.22, "percent_on_the_guest": 6}, "lowest_empty_orbital": {"eV": 0.68, "percent_on_the_guest": 7}}, "-1": {"nearest_atoms_Å": {"As": [2.83, 2.84, 2.84, 2.86]}, "guest_off_its_site_Å": 0.13, "largest_move_of_a_host_atom_Å": 0.47, "the_cell's_moment_μB": 0, "highest_filled_orbital": {"eV": -0.06, "percent_on_the_guest": 7}, "lowest_empty_orbital": {"eV": 2.35, "percent_on_the_guest": 1}}}}}, "structure": {"host": {"relaxed_in": "r²SCAN", "relaxed_by": "our DFT code", "cell": {"a": 5.671}, "sites": [["Ga", "3c", 0, 0.5, 0.5], ["Al", "1a", 0, 0, 0], ["As", "4e", 0.2498, 0.2498, 0.2498]], "starting_structure": "an ordered model of a disordered alloy, made by putting other elements into a structure from the Materials Project or the Crystallography Open Database and relaxing it with the learned potential PET-OMat"}, "defect_in_r²SCAN": {"supercell_vectors_Å": [[-5.671, -5.671, 5.671], [-5.671, 5.671, 5.671], [-5.671, 0.0, -11.342]], "the_16_nearest_atoms_from_the_guest_by_charge_Å": {"+1, not settled": [["As", 0.79, -1.91, -1.91], ["As", 0.88, 1.89, 1.89], ["As", -2.28, 1.36, -1.45], ["As", -2.3, -1.46, 1.34], ["Ga", 1.98, -0.05, 2.94], ["Ga", 2.0, 2.95, -0.04], ["Ga", 1.95, -2.99, -0.03], ["Ga", 1.96, -0.04, -2.99], ["As", 3.27, 1.35, -1.42], ["As", 3.29, -1.44, 1.37], ["Ga", -1.02, -2.87, 2.79], ["Ga", -0.98, 2.8, -2.88], ["Ga", -1.03, 2.92, 2.92], ["Ga", -1.04, -3.02, -3.04], ["As", 0.47, -1.48, 4.22], ["As", 0.5, 4.22, -1.48]], "0": [["As", -1.81, 0.91, -1.95], ["As", 1.85, 1.25, 1.75], ["As", -1.58, -2.16, 1.2], ["As", 1.27, -2.11, -1.66], ["Ga", -0.16, 2.28, 2.72], ["Ga", 2.83, 2.27, -0.27], ["Ga", -3.04, 2.19, -0.3], ["Ga", -0.17, 2.2, -3.15], ["Ga", 2.81, -0.76, 2.72], ["Ga", -3.0, -0.76, 2.56], ["As", -1.54, 3.55, 1.13], ["As", 1.24, 3.55, -1.64], ["Ga", 2.69, -0.76, -3.06], ["As", -1.57, 0.72, 3.97], ["Ga", -0.18, -3.54, 2.59], ["Ga", 2.68, -3.52, -0.3]], "-1": [["As", 1.68, 1.57, 1.64], ["As", -1.64, 1.55, -1.7], ["As", 1.56, -1.74, -1.61], ["As", -1.59, -1.77, 1.56], ["Ga", 0.02, 2.8, 2.87], ["Ga", -2.9, 2.79, -0.07], ["Ga", -2.88, -0.17, 2.81], ["Ga", 2.91, 2.8, -0.02], ["Ga", -0.02, 2.8, -2.95], ["Ga", 2.87, -0.17, -2.88], ["Ga", 2.89, -0.09, 2.87], ["Ga", -2.89, -0.09, -2.94], ["Ga", -0.03, -3.04, 2.87], ["Ga", 2.89, -3.03, -0.08], ["Ga", -2.89, -3.04, -0.01], ["Ga", 0.03, -3.03, -2.94]]}}}, "notes": {"on all the methods": ["Charges from +3 to −1 were calculated, in a supercell of 48 atoms whose images lie 9.8 Å apart. There, at one mean-value k-point, away from Γ, VASP relaxed 75 defect structures with PBEsol, and then, with r²SCAN, the best at each charge that the defect held. A relaxation stops, often at its first step in the second functional, once it is predicted to gain under 4 meV more in the first or 8 meV in the second (16 after its first step), and that gain is counted. One that runs out of steps may have up to 50 meV left. The size correction (after Kumagai and Oba) uses a static permittivity of 12.6. Of the structures in PBEsol, 48 began from random distortions, at charges of +2, +1, 0 and −1, and one of these came to no usable end. Where PBEsol left other forms near the best there, the lowest few were relaxed in r²SCAN too. Last, seven in PBEsol began from the best structure of a nearby charge. That stage found no clearly lower state that is counted. Since the first supercell's size can decide between close structures, four more of them, at charges of 0 and −1, were relaxed in r²SCAN in a larger one too. No clearly lower state came of that.", "This Sr has no valence electron left to give once the defect's charge is −1, so at +1 the further holes are on the host's atoms.", "Only the nearest neighbours are listed, so longer bonds may be left out.", "Every value leaves out spin–orbit coupling, which in r²SCAN narrows the host's gap by 0.10 eV (8%).", "The host was relaxed with its symmetry kept. On a coarser k-mesh that both codes took, VASP's gap with the supercell's PAW files differs from our DFT code's in HSE06 by −0.017 eV (−1.0%), and in DD-RSH-CAM by −0.084 eV (−4.5%). The conduction-band bottom is set by our DFT code's gap, so depths below it from VASP's cells would change by as much against VASP's own.", "DD-RSH-CAM's share of exact exchange comes from the electronic permittivity in r²SCAN, and wasn't made self-consistent. Fitted to the screening in the random-phase approximation on r²SCAN's bands, its inverse range is 1.20 Å⁻¹.", "The search can still miss a lower structure. In 91 settled defects of a random sample, twelve further random starting structures at each charge that they held lowered the least energy at some Fermi level by over 0.1 eV in 11, in r²SCAN's first supercell. The median of those falls was 0.4 eV (17% of the gap), and the largest 1.9 eV. Counting unstable charges too, 27 of 424 states fell by over 0.1 eV. This record's values include no such further random structures.", "To scale any error here, 0.1 eV is 6% of this crystal's gap in HSE06. The tests and other runs of ours that the methods' notes cite mostly used earlier builds of the programs."], "on r²SCAN": ["Aligned by the mean electrostatic potential, HSE06's valence-band top lies 0.18 eV below r²SCAN's, and its conduction-band bottom 0.21 eV above r²SCAN's, whose gap is 1.28 eV with the supercell's settings. Unless it is said below, a deep level stays put while those edges move, so its depth changes by that edge's shift.", "With r²SCAN, VASP also relaxed the states that are stable or nearly so in a larger supercell, of 96 atoms whose images lie 13.9 Å apart, and corrected them likewise. That changed their energies by −0.01 eV at 0 and +0.08 eV at −1. In that cell they and the perfect crystal were last relaxed with four k-points in place of one, which by itself changed their energies by up to 0.07 eV. One more state was run in that cell, but at a charge of +1, a carrier that was held in the first cell didn't stay localised there by our test, which can be too strict, so its energy is less sure. The results include those changes, while the structures and the relaxation that follows a capture are the first cell's. Any other charge takes the change of the nearest one that was repeated. Counting from the valence-band top, the first cell alone gave (+1/0) at 0.00 eV; (0/−1) at 0.48 eV. Not all of that is settled.", "At a charge of −1, it has 4 As at 2.83 Å, where Al had 4 As at 2.45 Å. At a charge of 0, with one unpaired electron and 47% of the atoms' spin on one As, it has 4 As at 2.81 to 2.97 Å, where Al had 4 As at 2.45 Å, and lies 0.7 Å off the site, and one As atom has moved 0.9 Å away from the defect's site. At a charge of +1, it has 4 As at 2.81 to 3.04 Å, where Al had 4 As at 2.45 Å, and lies 0.9 Å off the site, and 2 As atoms have moved 0.7 to 0.8 Å away from the defect's site.", "These energies put the crystal 3 meV per atom above its competing phases of other formulas, which is within the functional's error, so it is taken as level with them, which narrows the chemical potentials' range or fixes them.", "At a charge of 0 the defect can capture an electron from the conduction-band bottom, which frees 1.10 eV. The atoms then move, by 8.2 amu^½ Å in mass-weighted distance, and give 0.14 eV to phonons. By the forces that set off that motion, the phonons' mean energy is 19 meV. Any error in HSE06's gap passes into these energies. In our tests of an earlier version of this method in GaN, emission peaks were 0.15 to 0.9 eV too low, or 4 to 26% of its gap. In r²SCAN a larger supercell with four k-points makes the relaxation energy 43% lower. If the defect's level is nearly degenerate, those four can hide a real Jahn–Teller distortion, and that cell's value may itself be too low. Neither cell's value is known to be right. This capture's own is the first cell's, so it and the distance, Huang–Rhys factor, barrier and emission that go with it can't be trusted. The zero-phonon line doesn't depend on it.", "The spin isn't settled, since in the first supercell, with two unpaired electrons the charge of +1 lies only about 0.05 eV higher than with none. No sure result came of the search for a distortion that traps a hole at a charge of −1, so a lower state at a charge of 0 may have been missed.", "These further numbers aren't settled. At a charge of 0 the search for a trapped hole found one that is bound by 0.57 eV, but without the hole that structure relaxes in PBEsol to 0.14 eV below the counted one at −1. The distortion that traps the hole costs 0.10 eV, so that its light would peak at 1.00 eV.", "The energy at a charge of +1 turns on whether one of its orbitals shifts with a band edge from r²SCAN to HSE06, so neither that nor its levels are settled. Whether a charge more positive than 0 is stable isn't known, since that turns on an energy that this method can't give.", "These numbers aren't settled, and are only for information. With the Fermi level at the valence-band top, the formation energy came out at 4.61 eV at a charge of +3, 3.55 eV at +2 and 3.16 eV at +1. Counted from the valence-band top, the runs put the level (+1/0) at 0.00 eV.", "The supercell's shape and volume were held, and the strain around this Sr reaches its images, so the formation energies may be too high or too low.", "The chemical potentials rest on energies at 0 K in r²SCAN, by our DFT code, of the elements, the host and any competing phases, each relaxed within its symmetry and searched for lower magnetic states in small cells. Those phases were picked from lists of known and predicted crystals by earlier calculations and learned potentials' estimates, so one may have been missed. Unmeasured cells that seem to be only the host with a little of the guest weren't counted."], "on HSE06": ["Our DFT code then relaxed the perfect cell and seven of the defect's structures in HSE06, on the same lattice. The perfect cell's atoms hardly moved. The valence-band top and the gap of 1.67 eV are HSE06's by our DFT code for the crystal's own cell, whose atoms were relaxed likewise, but on a k-mesh and with its symmetry kept. That hardly changed the gap.", "At each structure's end our DFT code searched for a lower electronic state, with the net spin free. The atoms were held in that search, so it can miss a state that is lower only once they have moved. At a charge of +3 it found a state 0.13 eV lower, with a net moment of 0.0 μB, which isn't counted, since a carrier is in a band or a wide orbital there, which gains too much by exchange with itself in so small a cell. At a charge of +1 the state that counts is that search's, with opposed moments and no net spin, and lies 0.04 eV below the state with two unpaired electrons from which the search began, which is part of its gain on relaxing.", "With r²SCAN, VASP also relaxed the states that are stable or nearly so in a larger supercell, of 96 atoms whose images lie 13.9 Å apart, and corrected them likewise. That changed their energies by −0.01 eV at 0 and +0.08 eV at −1. In that cell they and the perfect crystal were last relaxed with four k-points in place of one, which by itself changed their energies by up to 0.07 eV. One more state was run in that cell, but at a charge of +1, a carrier that was held in the first cell didn't stay localised there by our test, which can be too strict, so its energy is less sure. HSE06 wasn't run in that cell, and its energies at those charges are given the same changes. Any other charge takes the change of the nearest one that was repeated.", "As the Fermi level rises through the gap, the defect's charge goes from +1 to 0, then −1. (+1/0) lies 0.04 eV above the valence-band top and 1.63 eV below the conduction-band bottom. (0/−1) lies 0.53 eV above the valence-band top and 1.14 eV below the conduction-band bottom.", "Counting from the valence-band top, the study from r²SCAN's energies, in the same gap, has (+1/0) at 0.00 eV; (0/−1) at 0.57 eV. Not all of that study's levels are settled.", "At a charge of −1, it has 4 As at 2.84 Å, where Al had 4 As at 2.45 Å. At a charge of 0, with one unpaired electron and 49% of the atoms' spin on one As, it has 4 As at 2.82 to 2.92 Å, where Al had 4 As at 2.45 Å, and lies 0.6 Å off the site, and one As atom has moved 0.9 Å away from the defect's site. At a charge of +1, it has 4 As at 2.87 to 2.95 Å, where Al had 4 As at 2.45 Å, and lies 0.7 Å off the site, and 2 As atoms have moved 0.7 to 0.8 Å away from the defect's site.", "The defect's own relaxation in HSE06 gained 0.01 eV at +3, 0.03 eV at +2, 0.18 eV at +1, 0.03 eV at 0 and 0.00 eV at −1.", "At a charge of 0 the defect can capture an electron from the conduction-band bottom, which frees 1.14 eV. The atoms then move, by 7.5 amu^½ Å in mass-weighted distance, and give 0.12 eV to phonons. By the forces that set off that motion, the phonons' mean energy is 22 meV. Any error in HSE06's gap passes into these energies. This hybrid's light, as it's calculated here, wasn't checked against measurement. In r²SCAN a larger supercell with four k-points makes the relaxation energy 43% lower. If the defect's level is nearly degenerate, those four can hide a real Jahn–Teller distortion, and that cell's value may itself be too low. Neither cell's value is known to be right. This capture's own is the first cell's, so it and the distance, Huang–Rhys factor, barrier and emission that go with it can't be trusted. The zero-phonon line doesn't depend on it.", "No sure result came of the search for a distortion that traps a hole at a charge of −1, so a lower state at a charge of 0 may have been missed.", "The level (+1/0) lies so near the valence-band top that the charge +1 may not be stable.", "The search can miss holes that are trapped on separate anions, and the hybrid was given a further start for them only where its notes say so, on one choice of atoms. So a state with several holes may lie lower than any here, by some tenths of an eV or more, which would move or add levels on the valence band's side."], "on DD-RSH-CAM": ["Our DFT code then relaxed the perfect cell and seven of the defect's structures in DD-RSH-CAM, on the same lattice. The perfect cell's atoms moved by up to 0.01 Å, which gained 0.01 eV, and the defect's structures were given the same moves beforehand. The valence-band top and the gap of 1.89 eV are DD-RSH-CAM's by our DFT code for the crystal's own cell, whose atoms were relaxed likewise, but on a k-mesh and with its symmetry kept. That widened the gap by 0.01 eV. DD-RSH-CAM's share of exact exchange falls from 100% at short range to 9% at long range, which is the inverse of the crystal's electronic permittivity, and is half way between at 0.4 Å.", "At each structure's end our DFT code searched for a lower electronic state, with the net spin free. The atoms were held in that search, so it can miss a state that is lower only once they have moved. At a charge of +3 it found a state 0.09 eV lower, with a net moment of 0.0 μB, which isn't counted, since a carrier is in a band or a wide orbital there, which gains too much by exchange with itself in so small a cell. At a charge of +1 the state that counts is that search's, with opposed moments and no net spin, and lies 0.06 eV below the state with two unpaired electrons from which the search began, which is part of its gain on relaxing.", "With r²SCAN, VASP also relaxed the states that are stable or nearly so in a larger supercell, of 96 atoms whose images lie 13.9 Å apart, and corrected them likewise. That changed their energies by −0.01 eV at 0 and +0.08 eV at −1. In that cell they and the perfect crystal were last relaxed with four k-points in place of one, which by itself changed their energies by up to 0.07 eV. One more state was run in that cell, but at a charge of +1, a carrier that was held in the first cell didn't stay localised there by our test, which can be too strict, so its energy is less sure. DD-RSH-CAM wasn't run in that cell, and its energies at those charges are given the same changes. Any other charge takes the change of the nearest one that was repeated.", "As the Fermi level rises through the gap, the defect's charge goes from +1 to 0, then −1. (+1/0) lies 0.11 eV above the valence-band top and 1.78 eV below the conduction-band bottom. (0/−1) lies 0.61 eV above the valence-band top and 1.29 eV below the conduction-band bottom.", "Counting from the valence-band top, the study from r²SCAN's energies, in HSE06's gap of 1.7 eV, has (+1/0) at 0.00 eV; (0/−1) at 0.57 eV. That puts (+1/0) 1.67 eV and (0/−1) 1.10 eV below HSE06's conduction-band bottom. Not all of that study's levels are settled.", "At a charge of −1, it has 4 As at 2.84 Å, where Al had 4 As at 2.45 Å. At a charge of 0, with one unpaired electron and 47% of the atoms' spin on one As, it has 4 As at 2.81 to 2.93 Å, where Al had 4 As at 2.45 Å, and lies 0.7 Å off the site, and one As atom has moved 1.0 Å away from the defect's site. At a charge of +1, it has 4 As at 2.84 to 2.98 Å, where Al had 4 As at 2.45 Å, and lies 0.8 Å off the site, and 2 As atoms have moved 0.8 Å away from the defect's site.", "The defect's own relaxation in DD-RSH-CAM gained 0.02 eV at +3, 0.03 eV at +2, 0.18 eV at +1, 0.02 eV at 0 and 0.01 eV at −1.", "At a charge of 0 the defect can capture an electron from the conduction-band bottom, which frees 1.29 eV. The atoms then move, by 8.0 amu^½ Å in mass-weighted distance, and give 0.10 eV to phonons. By the forces that set off that motion, the phonons' mean energy is 24 meV. Any error in DD-RSH-CAM's gap passes into these energies. This hybrid's light, as it's calculated here, wasn't checked against measurement. In r²SCAN a larger supercell with four k-points makes the relaxation energy 43% lower. If the defect's level is nearly degenerate, those four can hide a real Jahn–Teller distortion, and that cell's value may itself be too low. Neither cell's value is known to be right. This capture's own is the first cell's, so it and the distance, Huang–Rhys factor, barrier and emission that go with it can't be trusted. The zero-phonon line doesn't depend on it.", "No sure result came of the search for a distortion that traps a hole at a charge of −1, so a lower state at a charge of 0 may have been missed.", "The level (+1/0) lies so near the valence-band top that the charge +1 may not be stable.", "The search can miss holes that are trapped on separate anions, and the hybrid was given a further start for them only where its notes say so, on one choice of atoms. So a state with several holes may lie lower than any here, by some tenths of an eV or more, which would move or add levels on the valence band's side."]}, "run_times": ["HSE06 single point, with a search for lower states, in our DFT code, 2 runs (48 atoms): 69 to 113 s each on 8 vCPUs (AMD EPYC).", "HSE06 relaxation, with a search for lower states, in our DFT code, 8 runs (48 atoms): 70 to 650 s each on 8 vCPUs (AMD EPYC, Intel Xeon).", "HSE06 band edges of the host in our DFT code (8 atoms): 5 s on 16 vCPUs (AMD EPYC).", "HSE06 relaxation of the host's own cell in our DFT code (8 atoms): 14 s on 8 vCPUs (AMD EPYC).", "HSE06 band edges of the host in our DFT code (8 atoms): 12 s on 8 vCPUs (AMD EPYC).", "DD-RSH-CAM single point, with a search for lower states, in our DFT code, 2 runs (48 atoms): 125 to 141 s each on 8 vCPUs (AMD EPYC, Intel Xeon).", "DD-RSH-CAM relaxation, with a search for lower states, in our DFT code, 8 runs (48 atoms): 105 to 888 s each on 8 vCPUs (AMD EPYC, Intel Xeon).", "DD-RSH-CAM band edges of the host in our DFT code (8 atoms): 8 s on 16 vCPUs (AMD EPYC).", "DD-RSH-CAM relaxation of the host's own cell in our DFT code (8 atoms): 29 s on 8 vCPUs (Intel Xeon).", "DD-RSH-CAM band edges of the host in our DFT code (8 atoms): 76 s on 8 vCPUs (Intel Xeon).", "HSE06 single point of a reference in our DFT code, 2 runs (1 atoms): 11 to 14 s each on 8 vCPUs (AMD EPYC, Intel Xeon).", "r²SCAN single point, with a search for lower states, in our DFT code, 4 runs (48 atoms): 27 to 177 s each on 8 vCPUs (AMD EPYC, Intel Xeon).", "r²SCAN single point of a reference in our DFT code, 2 runs (1 atoms): 2 s each on 8 vCPUs (AMD EPYC).", "G₀W₀ of the host in our DFT code (8 atoms): 9 s on 16 vCPUs (AMD EPYC).", "G₀W₀ of a doped supercell in our DFT code (48 atoms): 47 s on 16 vCPUs (AMD EPYC)."]}